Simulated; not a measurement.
{"formula": "Sc2(CN2)3", "space_group": "C2/m", "property": "Seebeck coefficient against doping and temperature", "of": {"carriers": "electrons"}, "method": {"name": "Boltzmann equation at a constant relaxation time, on HSE06's bands with spin–orbit coupling, as our own script fitted them to its levels and r²SCAN's", "program": "The DFT code and BoltzTraP2 26.3.1", "known_error": "In our only tests with gaps over 1 eV in r²SCAN, on three oxides and TiCoSb, whose gaps reach 2.2 eV, it fell short of all 14 measured coefficients, typically by a third."}, "notes": ["BoltzTraP2 interpolated the bands from 562 k-points that symmetry leaves distinct, and misses further points near the edges by about 1 meV.", "Each mass is that of one parabolic band with as many electrons and the same conductivity or Seebeck coefficient.", "While one sign of carrier conducts, the coefficient depends on how the relaxation time changes with energy, and not on its length. The second set of values has scattering in proportion to the density of states, which in doped crystals missed measurements by more, nearly always falling short, and sometimes had the wrong sign.", "The highest power factor is sought among the dopings of 10¹⁷ to 10²¹ per cm³ that give the coefficient the carriers' own sign, and leave the Fermi level within 0.5 eV of the gap.", "Doping only moves the Fermi level in the static crystal's bands, which is crude at 10²¹ per cm³. Phonon drag and polarons are left out, and whether the crystal can be so doped or so heated isn't calculated.", "The remaining notes are on the crystal's structure and ground state.", "The gap in r²SCAN is typically 20 to 30% too narrow, by our tests."], "caution": "Some of these results are doubtful; see the notes after them.", "values": {"net_doping_per_cm3": [1e+18, 1e+19, 1e+20, 1e+21], "seebeck_coefficient_microvolt_per_K": {"300 K": [-594, -396, -198, -38], "600 K": [-654, -455, -257, -73], "900 K": [-688, -490, -292, -100]}, "seebeck_coefficient_with_scattering_by_density_of_states_microvolt_per_K": {"300 K": [-589, -391, -195, -34], "600 K": [-648, -450, -252, -65], "900 K": [-680, -481, -283, -86]}, "seebeck_coefficient_by_axis_microvolt_per_K": {"best conducting": {"300 K": [-594, -396, -198, -37], "600 K": [-653, -455, -256, -72], "900 K": [-688, -489, -291, -100]}, "second": {"300 K": [-595, -396, -199, -38], "600 K": [-654, -456, -257, -72], "900 K": [-688, -489, -291, -97]}, "third": {"300 K": [-604, -406, -209, -48], "600 K": [-670, -472, -274, -93], "900 K": [-715, -517, -320, -137]}}, "conductivity_over_relaxation_time_1e18_per_ohm_m_s": {"300 K": [0.034, 0.34, 3.3, 31], "600 K": [0.033, 0.33, 3.3, 31], "900 K": [0.032, 0.32, 3.2, 30]}, "conductivity_over_relaxation_time_by_axis_1e18_per_ohm_m_s": {"best conducting": {"300 K": [0.087, 0.86, 8.6, 80], "600 K": [0.084, 0.84, 8.4, 78], "900 K": [0.081, 0.81, 8.1, 76]}, "second": {"300 K": [0.013, 0.13, 1.3, 12], "600 K": [0.013, 0.13, 1.2, 12], "900 K": [0.012, 0.12, 1.2, 11]}, "third": {"300 K": [0.0014, 0.014, 0.15, 1.8], "600 K": [0.0016, 0.016, 0.16, 1.8], "900 K": [0.0017, 0.017, 0.17, 1.9]}}, "fermi_level_above_the_conduction_band_bottom_eV": {"300 K": [-0.13, -0.07, 0.0, 0.19], "600 K": [-0.29, -0.17, -0.04, 0.18], "900 K": [-0.47, -0.29, -0.1, 0.17]}, "conductivity_mass_in_electron_masses": {"300 K": [0.84, 0.84, 0.84, 0.91], "600 K": [0.86, 0.86, 0.87, 0.92], "900 K": [0.89, 0.89, 0.89, 0.95]}, "seebeck_mass_in_electron_masses": {"300 K": [2.2, 2.2, 2.0, 1.3], "600 K": [1.7, 1.7, 1.7, 1.2], "900 K": [1.5, 1.5, 1.5, 1.2]}, "highest_power_factor_over_relaxation_time_1e10_W_per_m_K2_s": {"300 K": 13, "600 K": 26, "900 K": 37}, "doping_at_that_power_factor_per_cm3": {"300 K": 1e+20, "600 K": 3e+20, "900 K": 4e+20}, "seebeck_coefficient_at_that_power_factor_microvolt_per_K": {"300 K": -169, "600 K": -169, "900 K": -171}, "gap_of_these_bands_eV": 2.9}, "structure": {"cell": {"a": 13.624, "b": 3.507, "c": 5.061, "beta": 95.84}, "sites": [["Sc", "4i", 0.1331, 0, 0.5651], ["C", "2a", 0, 0, 0], ["C", "4i", 0.3287, 0, 0.9074], ["N", "4i", 0.0131, 0, 0.2424], ["N", "4i", 0.3087, 0, 0.6628], ["N", "4i", 0.3449, 0, 0.1455]], "relaxed_in": "r²SCAN", "starting_structure": "a calculated one from the Alexandria database"}, "ground_state": {"method": "r²SCAN", "program": "dft", "energy_above_hull_meV_per_atom": 66, "magnetic_order": "none"}, "notes_on_the_results": {"notes": ["The bands are r²SCAN's, corrected by a fit to HSE06's own levels at 65 k-points. Near the edges the fit misses a point that is left out of it by about 1 meV, on average.", "The bands have a gap of 2.90 eV, against a gap of 2.06 eV in r²SCAN with spin–orbit coupling.", "Within 0.3 eV of their bottom, the conduction bands have minima at the zone-boundary point k = (0.5, 0.5, 0) (one valley). Here k is in the reciprocal axes of the conventional cell. Valleys with a barrier of under 15 meV between them count as one.", "The values without an axis are for grains of all orientations side by side. In so low a symmetry the axes are the conductivity's principal ones, which are found anew at each doping and temperature. It can conduct under 5% as well along the third as it does at best, so the coefficient there is of little use.", "The remaining notes are on the crystal's structure and ground state.", "The crystal lies 66 meV per atom above another structure of this formula, one from the Materials Project in space group R-3c."]}, "run_times": {"this_property": ["r²SCAN+SOC single point with band energies, 7 runs (11 atoms, 80 k-points): from 6 s (bands at 5 k-points) to 16 s (bands at 104 k-points) on 16 vCPUs, summing to 66 s.", "Gaussian-process model of a hybrid's correction to the bands, 3 runs: 1 to 2 s each on 4 vCPUs (AMD EPYC), summing to 5 s.", "HSE06+SOC single point with band energies, 2 runs (11 atoms, 48 k-points, light settings): 28 s (bands at 20 k-points) and 33 s (bands at 27 k-points) on 16 vCPUs (AMD EPYC).", "BoltzTraP2, band interpolation and Boltzmann transport (11 atoms, 6 bands, 562 irreducible k-points): 9 s on 4 vCPUs (AMD EPYC).", "BoltzTraP2, band interpolation and search for valleys (11 atoms, 6 bands, 562 irreducible k-points): 6 s on 4 vCPUs (AMD EPYC).", "Together these used 35 vCPU-minutes."]}}